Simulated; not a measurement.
{"material": "Fm-3m TiN(100) on P6/mmm LaGa₂(10-12)", "family": "joints between two conductors", "design": {"substrate": "LaGa2", "film": "TiN", "fit": 1}, "method": "One abrupt interface between two stoichiometric slabs in vacuum, at 0 K, with the film strained to the substrate. Indices are on the axes of each space group's standard setting. Each crystal was relaxed beforehand in r²SCAN+rVV10 in VASP. The learned potential PET-MAD ranked its faces and endings, and with D3 chose the arrangement, and but for magnetic metals and some other magnets set the film's thinning and inner displacements and each slab's far face, which DFT holds as they are. r²SCAN+rVV10 in our DFT code (PAW, 480 eV, dipole correction) relaxed up to 6 Å on each side of the interface, and the same atoms of each slab alone, for up to three pairs of endings. The values are those of the pair with the highest work of separation less the cost of its two cuts, which is the potential's less what the bare slabs gain in DFT.", "check_against_measurements": {"summary": "The works were compared with published values for 30 pairs. The 6 pairs of solid elements, whose values rest on estimated surface energies, were 0.27 J/m² off (root mean square), but the 24 of a metal on a carbide, nitride or boride, mostly measured as liquid drops and then raised by 28% (the median by which the solid metals' calculated surface energies exceed their liquids' measured surface tensions), were 1.3 J/m² too high on average, and their differences hardly beat predicting none (1.15 against 1.26 J/m²). The work functions of 41 faces, nearly all of elements, were 0.31 eV off, and 0.11 eV too low on average. Works between other compounds, and the distance, are unchecked. About a fifth of the library was added after this comparison: most of its magnets, ordered alloys and semimetals, every crystal of over 24 atoms, and those with Pr, Nd or a noble gas.", "properties": {"work of separation": {"bar": "missed, with an error in a change of 1.18 J/m², against a bar of 0.45 and 1.44 for predicting no change", "least_change_taken_as_resolved": "1.45 J/m²"}, "contact potential": {"bar": "missed, with an error in a change of 0.41 eV, against a bar of 0.30 and 0.82 for predicting no change", "least_change_taken_as_resolved": "0.45 eV"}}}, "warnings": ["Nothing tests how far the two crystals would react in time, or whether this interface could be grown. Other faces, endings or oxygen contents can give very different values."], "substrate": {"formula": "LaGa2", "space_group": "P6/mmm", "lattice_lengths_A": [4.283, 4.283, 4.457], "face": "(10-12)", "cells_in_the_ending": 1, "outer_planes_before_relaxing": "Ga, Ga at 0.6 Å, La at 1.3 Å, Ga at 1.9 Å", "on_the_relaxed_bare_face": "each element's outermost atom lies at a depth of 0.0 Å for Ga and 0.8 Å for La", "bare_work_function_eV": 4.11}, "film": {"formula": "TiN", "space_group": "Fm-3m", "lattice_lengths_A": [4.233, 4.233, 4.233], "face": "(100)", "cells_in_the_ending": 1, "outer_planes_before_relaxing": "TiN, TiN at 2.1 Å", "on_the_relaxed_bare_face": "each element's outermost atom lies at a depth of 0.0 Å for N and 0.2 Å for Ti", "note": "The lattice lengths are the unstrained crystal's, and the bare levels the strained film's.", "bare_work_function_eV": 2.85}, "fit": "4 cells of TiN(100) on 1 of LaGa₂(10-12), with [001] along [1-210], in 37.1 Å² and 69 atoms; the film is strained by +2.2% and +1.2% in the plane and −0.4% along its normal", "values": {"work_of_separation_J_per_m2": 1.63, "shortest_distance_across_A": 1.99, "contact_potential_eV": -1.26}, "standard_errors": {}, "definitions": {"work_of_separation_J_per_m2": "The energy to part the interface into two relaxed slabs, with the film still strained.", "shortest_distance_across_A": "The shortest distance between an atom of the substrate and one of the film.", "contact_potential_eV": "The film's work function less the substrate's, on the bare faces that join."}, "search": ["the learned potential PET-MAD, with D3's dispersion, relaxed 32 placings of 2 pairs of endings, and has a work of separation of 1.58 J/m² for this one", "LaGa₂ ends, before relaxing and in one cell of its face, in Ga, Ga at 0.6 Å, La at 1.3 Å, Ga at 1.9 Å", "TiN ends, before relaxing and in one cell of its face, in TiN, TiN at 2.1 Å"], "other_endings": ["in the same DFT with LaGa₂ ending in La, Ga at 0.6 Å, Ga at 1.3 Å, La at 1.9 Å, which ranks 0.39 J/m² behind: contact potential +0.22 eV and work of separation 1.22 J/m², with a bare work function of 2.64 eV for LaGa₂ and N–Ga nearest across (its joined cell's furthest atom, of La, moved 0.45 Å)"], "bonding": "shortest distance across 1.99 Å (N–Ga, the film's atom first); contacts within 1.17 times their covalent radii and 0.7 Å of both atoms' shortest: N–Ga 5.4 per nm² at 1.99–2.21 Å, N–La 2.7 per nm² at 2.66 Å, Ti–Ga 5.4 per nm² at 2.77–3.19 Å", "structure": {"cell_A": [[4.283, 0.0, 0.0], [0.0, 8.654, 0.0], [0.0, 0.0, 38.4]], "symbols": "La Ga Ga La Ga Ga La Ga Ga La Ga Ga La Ga Ga La Ga Ga La Ga Ga Ti N Ti N Ti N Ti N Ti N Ti N Ti N Ti N Ti N Ti N Ti N Ti N Ti N Ti N Ti N Ti N Ti N Ti N Ti N Ti N Ti N Ti N Ti N Ti N", "substrate_atoms": 21, "positions_from_the_learned_potential_A": [[2.13, 3.41, 7.04], [2.13, 0.07, 7.65], [4.27, 1.38, 7.84], [4.28, 6.8, 8.63], [4.28, 3.54, 9.23], [2.13, 4.65, 9.87], [2.14, 1.39, 10.62], [2.13, 6.81, 11.1], [4.28, 7.84, 11.79], [4.28, 4.59, 12.41], [4.28, 1.32, 13.05], [2.14, 2.38, 13.68], [2.15, 7.77, 14.31], [2.14, 4.44, 15.04], [4.28, 5.65, 15.44], [0.01, 2.31, 16.23], [4.28, 7.86, 16.66], [2.14, 0.05, 17.64], [2.15, 5.75, 18.01], [2.15, 2.24, 18.71], [0.01, 3.81, 18.93], [0.01, 3.82, 31.2], [2.15, 3.82, 31.36], [2.15, 3.82, 29.21], [0.01, 3.82, 29.23], [0.01, 3.82, 27.14], [2.15, 3.82, 27.11], [2.15, 3.83, 25.03], [0.01, 3.82, 25.05], [0.01, 3.83, 22.97], [2.15, 3.82, 22.96], [2.15, 3.85, 20.95], [0.01, 3.8, 20.94], [0.01, 8.15, 31.2], [2.15, 8.15, 31.36], [2.15, 8.15, 29.21], [0.01, 8.15, 29.23], [0.01, 8.15, 27.14], [2.15, 8.15, 27.11], [2.15, 8.14, 25.01], [0.01, 8.15, 25.04], [0.01, 8.14, 22.93], [2.15, 8.15, 22.89], [2.15, 8.15, 20.82], [0.01, 8.16, 20.82], [2.15, 5.98, 31.2], [0.01, 5.99, 31.36], [0.01, 5.99, 29.21], [2.15, 5.99, 29.23], [2.15, 5.99, 27.14], [0.01, 5.99, 27.11], [0.0, 6.0, 25.02], [2.15, 5.99, 25.03], [2.14, 6.01, 22.9], [0.0, 5.99, 22.91], [0.01, 6.03, 20.89], [2.15, 6.0, 20.73], [2.15, 1.66, 31.2], [0.01, 1.66, 31.36], [0.01, 1.66, 29.21], [2.15, 1.66, 29.23], [2.15, 1.66, 27.14], [0.01, 1.66, 27.11], [0.0, 1.65, 25.02], [2.15, 1.66, 25.04], [2.15, 1.64, 22.94], [0.01, 1.65, 22.93], [0.01, 1.59, 20.93], [2.15, 1.66, 20.8]], "relaxed_positions_A": [[2.13, 3.41, 7.04], [2.13, 0.07, 7.65], [4.27, 1.38, 7.84], [4.28, 6.8, 8.63], [4.28, 3.54, 9.23], [2.13, 4.65, 9.87], [2.14, 1.39, 10.62], [2.13, 6.81, 11.1], [4.28, 7.84, 11.79], [4.28, 4.59, 12.41], [4.28, 1.32, 13.05], [2.14, 2.38, 13.68], [2.14, 7.78, 14.34], [2.14, 4.45, 15.04], [4.28, 5.61, 15.55], [-0.0, 2.25, 16.24], [4.28, 7.81, 16.7], [2.14, 0.02, 17.69], [2.14, 5.69, 18.09], [2.14, 2.28, 18.67], [0.0, 3.78, 18.96], [0.0, 3.8, 31.2], [2.15, 3.8, 31.37], [2.14, 3.8, 29.22], [0.0, 3.8, 29.24], [0.0, 3.8, 27.15], [2.15, 3.8, 27.12], [2.14, 3.78, 25.03], [0.0, 3.8, 25.07], [0.0, 3.82, 22.98], [2.14, 3.81, 22.97], [2.14, 3.8, 20.99], [0.0, 3.75, 20.95], [0.0, 8.12, 31.2], [2.15, 8.13, 31.37], [2.14, 8.12, 29.22], [0.0, 8.12, 29.24], [0.0, 8.13, 27.15], [2.15, 8.13, 27.12], [2.14, 8.14, 25.02], [0.0, 8.13, 25.06], [0.0, 8.11, 22.97], [2.14, 8.12, 22.9], [2.14, 8.13, 20.84], [0.0, 8.13, 20.82], [2.15, 5.96, 31.2], [0.01, 5.96, 31.37], [0.0, 5.96, 29.22], [2.15, 5.96, 29.24], [2.14, 5.96, 27.15], [0.0, 5.96, 27.12], [0.0, 6.02, 25.02], [2.14, 5.96, 25.05], [2.15, 5.94, 22.94], [0.0, 5.98, 22.92], [0.0, 6.05, 20.91], [2.14, 5.95, 20.74], [2.15, 1.63, 31.2], [0.01, 1.64, 31.37], [0.0, 1.63, 29.22], [2.15, 1.63, 29.24], [2.14, 1.64, 27.15], [0.0, 1.63, 27.12], [0.0, 1.58, 25.02], [2.14, 1.63, 25.06], [2.15, 1.66, 22.96], [0.0, 1.62, 22.93], [0.0, 1.52, 20.93], [2.14, 1.65, 20.79]], "largest_force_eV_per_A": 0.062}, "run_times": ["structure search with the learned potential PET-MAD and D3 (69 atoms): 132 s on 16 vCPUs (AMD EPYC).", "r²SCAN+rVV10 relaxation of a slab in our DFT code, 5 runs (21 to 69 atoms): 50 to 305 s each on 16 vCPUs (Intel Xeon).", "r²SCAN+rVV10 single point of a slab in our DFT code, 5 runs (21 to 69 atoms): 45 to 206 s each on 16 vCPUs (Intel Xeon)."]}